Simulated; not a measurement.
{"formula": "Cs2Ga2Sb2O7", "space_group": "P-3m1", "property": "spin–orbit splittings at the band edges", "method": {"name": "r²SCAN with spin–orbit coupling", "program": "dft", "known_error": "In our tests on 11 semiconductors with no atom heavier than tellurium, r²SCAN's split-off energies were typically 5% under the measured ones (in Carrier and Wei, arXiv:cond-mat/0403409), while its gaps are usually too narrow, and its spin splittings have had only one test against measurement (Sakano et al., arXiv:1205.3005)."}, "notes": ["The bands, and so the gap, were made self-consistent with spin–orbit coupling, with no atom moved.", "The crystal has an inversion, which with time reversal keeps every level twofold, so no band's spins are split.", "Coordinates of k are in the reciprocal axes of the conventional cell.", "The remaining notes are on the crystal's structure and ground state.", "The gap in r²SCAN is typically 20 to 30% too narrow, by our tests."], "structure": {"cell": {"a": 5.815, "c": 9.099}, "sites": [["Cs", "2d", "1/3", "2/3", 0.4043], ["Ga", "2c", 0, 0, 0.1958], ["Sb", "2d", "1/3", "2/3", 0.8468], ["O", "1a", 0, 0, 0], ["O", "6i", 0.1711, 0.8289, 0.7281]], "relaxed_in": "r²SCAN", "starting_structure": "a calculated one, made by putting other elements into a structure from the Materials Project or the Crystallography Open Database and relaxing it with the learned potential PET-OMat"}, "values": {"r²SCAN_gap_without_the_coupling_eV": 3.93, "r²SCAN_gap_with_the_coupling_eV": 3.92, "valence_top_at": "near k = (0.25, 0, 0.08)", "conduction_bottom_at": "K", "valence_spin_splitting_meV": 0, "valence_spin_splitting_coefficient_α_eV_Å": 0, "conduction_spin_splitting_meV": 0, "conduction_spin_splitting_coefficient_α_eV_Å": 0}, "ground_state": {"method": "r²SCAN", "program": "dft", "energy_above_hull_meV_per_atom": 0, "magnetic_order": "none"}, "notes_on_the_results": {"notes": ["Without the coupling, neither edge is a threefold level that lies clear of the other bands, so no split-off energy is given."]}, "run_times": {"this_property": ["r²SCAN+SOC single point with band energies (13 atoms, 36 k-points, with a search for the band edges over many further k-points): 13 s on 16 vCPUs (Intel Xeon)."]}}